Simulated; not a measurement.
{"formula": "C7H6Cl2N4", "space_group": "P2_1/c", "property": "point defect", "of": {"defect": "O on Cl's site", "site": ["Cl", "4e", 0.3892, 0.1036, 0.7794]}, "method": {"name": "HSE06 supercell at one k-point, with the atoms held where r²SCAN+rVV10 left them after a search in PBEsol, and corrected for its size", "program": "VASP 6.6.1, with our DFT code for the band gap and the permittivities, and pydefect 0.10.1 for the correction"}, "notes": ["The remaining notes are on the crystal's structure and ground state.", "In a crystal of molecules, the gap in r²SCAN+rVV10 was typically 35 to 45% narrower than by G₀W₀ in our tests."], "caution": "Some of these results are doubtful; see the notes after them.", "values": {"stable_charges": null, "transition_levels": null}, "structure": {"cell": {"a": 4.127, "b": 10.005, "c": 21.21, "beta": 98.42}, "sites": [["C", "4e", 0.0611, 0.0022, 0.418], ["C", "4e", 0.0725, 0.0125, 0.9248], ["C", "4e", 0.1717, 0.0027, 0.1258], ["C", "4e", 0.1542, 0.1389, 0.4378], ["C", "4e", 0.1704, 0.1426, 0.9438], ["C", "4e", 0.2816, 0.1366, 0.1513], ["C", "4e", 0.3112, 0.6176, 0.6553], ["H", "4e", 0.1573, 0.2154, 0.1216], ["H", "4e", 0.1809, 0.5678, 0.9532], ["H", "4e", 0.2032, 0.0113, 0.5908], ["H", "4e", 0.1988, 0.5719, 0.4496], ["H", "4e", 0.2301, 0.1488, 0.2001], ["H", "4e", 0.5456, 0.1496, 0.1531], ["N", "4e", 0.0108, 0.2481, 0.9107], ["N", "4e", 0.2315, 0.74, 0.6387], ["N", "4e", 0.3879, 0.1742, 0.4842], ["N", "4e", 0.4001, 0.19, 0.9887], ["Cl", "4e", 0.2059, 0.5389, 0.8433], ["Cl", "4e", 0.3892, 0.1036, 0.7794]], "relaxed_in": "r²SCAN+rVV10", "starting_structure": "a measured one from the Crystallography Open Database"}, "ground_state": {"method": "r²SCAN+rVV10", "program": "our DFT code", "energy_above_hull_meV_per_atom": 360, "magnetic_order": "none"}, "notes_on_the_results": {"notes": ["Charges from +1 to −1 were calculated, in a supercell of 228 atoms whose images lie 10.0 Å apart. There, at one mean-value k-point, away from Γ, VASP relaxed ten defect structures with PBEsol, and then, with r²SCAN+rVV10, the best at each charge that the defect held. A relaxation stops, often at its first step in the second functional, once it is predicted to gain under 4 meV more in the first or 8 meV in the second, and that gain is counted. One that runs out of steps may have up to 50 meV left. The size correction (after Kumagai and Oba) uses a static permittivity of 2.7 to 3.8 by axis. Of two sites it is on the one that is lowest at a charge of −1, by 1.69 eV in PBEsol. Its other charges were started only there, and on another site its levels may differ.", "VASP then ran HSE06 on three of the defect's structures and on the perfect cell, with the atoms held. Those are the states that were stable in r²SCAN or might become so, and the hybrid hasn't tested any other charge. The valence-band top is the perfect cell's highest level, moved by r²SCAN's step from its k-point to the true top, and the gap of 3.6 eV is HSE06's by our DFT code.", "Its levels in HSE06 aren't settled, since not every run finished soundly.", "Counting from the valence-band top, the study from r²SCAN+rVV10's energies, in the same gap, has (0/−1) at 1.96 eV.", "These further numbers aren't settled. By HSE06's own states, at 0 and −1, (0/−1) lies 1.61 eV below the conduction-band bottom.", "The remaining notes are on the crystal's structure and ground state.", "Its volume ends 6% smaller than in the measured structure from which it began. The calculation leaves out thermal and zero-point expansion."], "on_the_method": {"known_error": "Only two deep acceptors' levels were checked, which were 0.06 and 0.13 eV deeper than measured."}}, "run_times": {"this_property": ["Our DFT code, r²SCAN single point, 2 runs (76 atoms): 12 s (12 k-points) and 17 s (48 k-points) on 16 vCPUs (Intel Xeon).", "Our DFT code, r²SCAN single point with band energies, 4 runs (76 atoms): from 11 s (12 k-points, bands at 8 k-points) to 31 s (12 k-points, bands at 42 k-points) on 16 vCPUs (Intel Xeon), summing to 70 s.", "Our DFT code, HSE06 single point with band energies (76 atoms, 10 k-points, bands at 2 k-points): 4.5 min on 32 vCPUs (Intel Xeon).", "Our DFT code, r²SCAN DFPT Γ-point phonons, permittivity and Born charges with their ground state (76 atoms, 20 k-points, further k-points of its own for the field's response): 4.7 min on 16 vCPUs (Intel Xeon).", "pydefect, finite-size charge corrections, 9 runs: 3 to 5 s each on 4 vCPUs, summing to 32 s.", "Its runs, timed or not, include those on the perfect crystal, and the semilocal search for the defect's structures."]}}